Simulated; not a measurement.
{"formula": "K2MgSnSe4", "space_group": "I-42m", "property": "effective masses", "method": {"name": "r²SCAN+rVV10 without spin–orbit coupling or phonons, as the bare bands' conductivity masses, averaged over each edge's carriers at 300 K", "program": "The DFT code and BoltzTraP2 26.3.1", "known_error": "In our tests against HSE06 with spin–orbit coupling, r²SCAN's mean masses were 8% off for the electrons of 12 semiconductors and 13% off for the holes of nine, which were mostly too light."}, "notes": ["A carrier's mass is the harmonic mean over directions.", "The distance to the next band is the least at one k-point, among the states within 0.1 eV of the edge.", "Spin–orbit coupling on its heavy atoms can change the masses markedly.", "Coordinates of k are in the reciprocal axes of the conventional cell.", "The remaining notes are on the crystal's structure and ground state.", "The gap in r²SCAN+rVV10 is typically 20 to 30% too narrow, by our tests."], "caution": "Some of these results are doubtful; see the notes after them.", "values": {"electron_mass_mₑ": 0.45, "electron_masses_by_direction_mₑ": {"in the ab plane": 0.57, "along c": 0.32}, "electron_density_of_states_mass_mₑ": 0.43, "effective_density_of_conduction_states_at_300_K_per_cm3": 7.1e+18, "conduction_bottom_at": "Γ", "distance_to_the_next_conduction_band_eV": 2.28, "hole_mass_mₑ": 0.98, "hole_masses_by_direction_mₑ": {"in the ab plane": 0.81, "along c": 1.7}, "hole_density_of_states_mass_mₑ": 3.0, "effective_density_of_valence_states_at_300_K_per_cm3": 1.3e+20, "valence_top_at": "near k = (0.2, 0.2, 0)", "distance_to_the_next_valence_band_eV": 0.0}, "structure": {"cell": {"a": 8.037, "c": 6.811}, "sites": [["K", "4c", 0, 0.5, 0], ["Mg", "2a", 0, 0, 0], ["Sn", "2b", 0, 0, 0.5], ["Se", "8i", 0.1709, 0.1709, 0.2582]], "relaxed_in": "r²SCAN+rVV10", "starting_structure": "a calculated one, made by putting other elements into a structure from the Materials Project or the Crystallography Open Database and relaxing it with the learned potential PET-OMat"}, "ground_state": {"method": "r²SCAN+rVV10", "program": "dft", "energy_above_hull_meV_per_atom": 0, "magnetic_order": "none"}, "notes_on_the_results": {"notes": ["With spin–orbit coupling the valence top is at Γ, so the holes' masses may differ from these."]}, "run_times": {"this_property": ["r²SCAN+rVV10 single point with band energies, 2 runs (8 atoms, 45 k-points): 11 s (bands at 1 k-point) and 20 s (bands at 36 k-points) on 4 vCPUs (Intel Xeon).", "r²SCAN+rVV10 single point with band energies, 5 runs (8 atoms, 45 k-points): from 10 s (bands at 249 k-points) to 31 s (bands at 320 k-points) on 16 vCPUs, summing to 81 s.", "BoltzTraP2, band interpolation and Boltzmann transport (8 atoms, 5 bands, 565 irreducible k-points): 20 s on 4 vCPUs (AMD EPYC).", "Together these used 25 vCPU-minutes."]}}